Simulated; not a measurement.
{"material": "amorphous SiO₂/largely crystalline HfO₂ with an oxide layer of 50% P and 50% Tc", "family": "dipole layers between amorphous silica and largely crystalline hafnia", "design": {"dopant": "P", "codopant": "Tc", "share": 50}, "added_cations_1e14_per_cm2": {"P": 3.63, "Tc": 3.63}, "method": "Learned potentials made this structure. NEP89 quenched the two films, and PET-MAD relaxed them, and then, with every mass set to 25 u, melted the middle of the stack at 5000 K, held it at 3200 K for 4.5 ps, cooled it to 1400 K in 9 ps and then to 100 K, and relaxed it. r²SCAN at 500 eV (PAW, Γ point, dipole correction) then relaxed it for up to 12 steps, towards 0.12 eV/Å. Atoms tagged 0 stayed where the potentials put them, and those tagged 2 moved as one body. The undoped stacks' and crystalline oxides' values were calculated beforehand in the DFT code, with the same PAW files. A threshold shift is the vacuum step of a blank, which is the same stack with a layer of HfO₂, less this stack's. In trials with P alone, no chain of bonds joined the silica to the hafnia in 3 of 16 cells. The shift of such a cell is that of two separate faces with the oxide between them, and not of a bonded gate stack. In trials with Tc alone, no chain of bonds joined the silica to the hafnia in 8 of 11 cells. The shift of such a cell is that of two separate faces with the oxide between them, and not of a bonded gate stack.", "check_against_measurements": "This method missed its check: for six elements, differences between mean shifts were 0.32 V off, where 0.25 was allowed and predicting no change gives 0.44. That supports a large change's direction, and not its size. The other quantities are unchecked. No measured shift was compared for P. No measured shift was compared for Tc.", "limits": "There is no silicon channel, gate metal or fixed charge, and the layer was put at the interface by hand. The potentials have no explicit long-range electrostatics. PET-MAD's energies favour large dipoles more than r²SCAN's do, so it probably exaggerates differences between layers. The slab's free faces can set its gap. The melt's height is fixed by an assumed volume for each oxide, which the added thickness mostly repeats.", "note": "This is one small glass. Its step scatters from glass to glass by 0.6 to 1.2 V, depending on the layer, so only the mean of many is a prediction. A state's shares are as the DFT code divides it among the atoms, and another division would give other shares.", "zero_of_the_shifts": "The blank only adds HfO₂ to HfO₂, which should shift nothing, yet its vacuum step lies 0.26 ± 0.05 V from that of the stack with no layer, for an unknown cause. So the zero of these shifts is unsure by about that much, and those from the blank were mostly more negative than the measured ones.", "r2SCAN": {"vacuum_step_hafnia_less_silica_eV": -2.428, "slab_gap_eV": 0.827, "highest_filled_state_shares": {"O": 0.94, "Si": 0.0, "Hf": 0.01, "P": 0.04, "Tc": 0.01}, "lowest_empty_state_shares": {"O": 0.46, "Si": 0.0, "Hf": 0.04, "P": 0.0, "Tc": 0.5}, "threshold_shift_V": 0.768, "largest_force_left_eV_per_angstrom": 0.523, "dopants": {"P": {"effective_coordination_number": 3.87, "oxygen_bond_angstrom": 1.534, "share_of_its_oxygens_on_Si": 0.0, "share_of_its_oxygens_on_Hf": 0.67}, "Tc": {"effective_coordination_number": 3.81, "oxygen_bond_angstrom": 1.729, "share_of_its_oxygens_on_Si": 0.0, "share_of_its_oxygens_on_Hf": 0.41}}, "Si_O_Si_bridges": 48, "oxygens_on_one_Si": 0, "O_O_bonds": 0}, "structure_from_the_learned_potentials": {"cell_angstrom": [10.5, 10.5, 31.0], "elements": "O O O O O O Si O O O O Si O Si O O O O O O Si Si O O O Si O O Si Si O O Si O O O Si Si O O O Si O Si O Si O O O O O Si Si Si O O Si Si O Si O Si O Si O O O Si O O O Si O Hf Hf O O Hf O Hf Hf O O Hf O O Hf O O O O O Hf Hf Hf O O O O O O Hf O Hf O O O Hf O Hf O Hf Hf Hf O O Hf O O O O O O Hf O O O O O O O O Hf O O O Hf Hf O O Hf Hf O O O O P O O O Tc O Tc O O O Tc P P O O O O O O O O O O P Tc O O O O O", "tags": "01110010100100101010101110010100001011001011010001100111001001001101110112221122112222222111111122212222122211122111112121111222112112212122211111111111111111111111111111111111", "positions_angstrom": [[5.513, 0.102, 5.343], [9.746, 0.656, 9.682], [0.075, 6.388, 11.962], [6.281, 7.053, 10.067], [1.048, 9.253, 6.106], [4.401, 6.578, 8.231], [4.321, 3.545, 9.444], [0.268, 1.223, 5.302], [5.751, 1.013, 12.312], [9.171, 1.807, 7.288], [7.974, 6.078, 5.174], [4.515, 2.033, 12.015], [6.774, 4.021, 6.152], [9.333, 6.546, 7.915], [8.21, 0.219, 11.798], [2.059, 8.61, 8.42], [9.749, 8.789, 10.965], [5.366, 3.629, 8.234], [9.388, 6.628, 9.537], [2.837, 3.448, 8.793], [5.142, 7.678, 9.137], [8.251, 4.642, 5.952], [4.456, 4.845, 10.407], [8.061, 6.923, 11.889], [4.591, 3.558, 12.664], [6.03, 10.327, 8.357], [4.247, 4.987, 6.189], [6.406, 0.085, 9.9], [10.263, 1.562, 8.44], [2.546, 8.768, 9.941], [8.074, 7.434, 7.361], [4.642, 2.486, 5.934], [9.298, 1.867, 5.668], [9.106, 3.44, 5.23], [0.397, 0.448, 12.062], [2.879, 0.58, 5.842], [6.639, 10.399, 11.513], [1.588, 6.123, 11.392], [4.71, 0.629, 7.816], [7.489, 8.835, 5.247], [3.999, 8.117, 20.534], [4.408, 0.924, 6.226], [1.895, 7.586, 10.798], [1.858, 0.936, 11.51], [7.22, 0.104, 7.303], [4.362, 5.07, 12.017], [5.75, 8.758, 8.12], [9.016, 5.047, 7.341], [2.831, 7.26, 6.286], [1.644, 2.398, 10.864], [2.256, 10.258, 10.464], [1.318, 0.357, 6.222], [1.547, 7.996, 7.013], [1.492, 3.496, 9.701], [2.847, 5.637, 12.318], [1.37, 4.995, 10.252], [7.268, 7.373, 5.927], [4.265, 6.544, 6.609], [6.283, 8.869, 11.987], [5.257, 3.793, 6.621], [1.049, 0.831, 7.759], [6.494, 7.272, 11.665], [5.643, 7.14, 5.967], [7.098, 10.354, 5.691], [4.552, 2.257, 10.4], [4.131, 8.511, 10.076], [0.276, 7.023, 7.295], [9.656, 10.404, 11.135], [5.475, 6.216, 12.412], [0.186, 3.063, 8.882], [8.124, 0.929, 5.03], [9.443, 7.188, 11.077], [2.284, 4.699, 22.311], [0.416, 1.954, 25.54], [0.417, 7.208, 25.538], [5.669, 3.107, 25.961], [1.902, 7.257, 21.882], [5.57, 3.581, 20.45], [9.17, 8.358, 25.962], [9.167, 9.794, 24.434], [3.727, 5.187, 18.006], [1.669, 9.763, 14.472], [2.162, 8.356, 25.964], [7.416, 7.21, 25.543], [7.416, 0.704, 23.953], [3.916, 0.704, 23.951], [2.167, 4.543, 24.441], [5.667, 8.358, 25.97], [9.167, 5.916, 25.911], [5.833, 5.18, 18.632], [5.08, 0.993, 17.174], [5.615, 10.205, 22.334], [3.496, 1.059, 18.591], [2.372, 3.636, 20.551], [9.104, 3.38, 20.818], [9.505, 3.416, 18.905], [7.42, 3.43, 24.146], [3.917, 5.956, 23.956], [0.42, 5.947, 23.958], [10.444, 9.489, 20.129], [0.418, 3.421, 24.149], [3.916, 7.206, 25.542], [5.664, 0.666, 25.908], [2.166, 9.791, 24.433], [4.998, 8.397, 18.251], [0.416, 8.671, 24.14], [2.169, 5.914, 25.912], [5.668, 4.547, 24.437], [2.256, 10.134, 22.303], [3.904, 0.677, 21.714], [7.318, 2.272, 21.233], [5.666, 9.795, 24.439], [9.17, 4.545, 24.44], [7.22, 6.268, 21.919], [1.893, 4.489, 18.7], [0.419, 4.573, 20.628], [7.38, 0.384, 21.809], [10.36, 2.055, 21.468], [2.165, 3.103, 25.969], [8.315, 5.6, 17.926], [3.917, 3.429, 24.152], [8.988, 7.436, 21.672], [4.148, 2.655, 21.555], [3.745, 6.474, 21.892], [6.67, 2.624, 18.814], [9.166, 0.664, 25.906], [3.918, 8.678, 24.153], [0.416, 0.697, 23.955], [2.234, 1.477, 20.265], [9.176, 10.159, 22.372], [7.416, 5.957, 23.958], [7.915, 0.616, 17.321], [0.254, 6.231, 21.806], [9.167, 3.106, 25.966], [5.665, 5.916, 25.911], [9.879, 2.771, 15.387], [7.417, 1.96, 25.536], [0.477, 0.267, 21.683], [7.416, 8.678, 24.152], [2.165, 0.661, 25.905], [3.916, 1.956, 25.537], [10.438, 5.103, 18.523], [3.932, 5.1, 20.338], [8.619, 4.974, 14.385], [5.614, 7.246, 22.225], [0.411, 5.652, 16.646], [5.104, 7.958, 16.676], [2.42, 0.553, 16.738], [4.808, 0.561, 19.941], [9.056, 4.813, 22.334], [9.068, 8.398, 19.782], [2.756, 4.88, 16.237], [6.679, 1.747, 17.307], [6.359, 8.425, 16.094], [8.916, 8.396, 18.145], [7.799, 9.577, 20.284], [9.949, 3.974, 14.216], [1.603, 5.728, 15.652], [3.642, 8.265, 19.086], [7.24, 7.072, 19.704], [2.934, 7.009, 18.551], [5.855, 4.648, 22.201], [2.843, 9.525, 18.789], [0.826, 8.861, 16.889], [7.507, 4.794, 20.245], [1.958, 7.106, 15.231], [3.15, 1.229, 12.473], [4.749, 6.487, 16.666], [10.232, 6.803, 19.695], [7.241, 5.718, 18.95], [2.13, 9.453, 16.04], [6.905, 2.814, 16.033], [3.994, 3.102, 18.867], [3.867, 8.789, 16.07], [9.935, 3.279, 12.684], [1.074, 4.893, 14.398]]}, "structure_after_r2SCAN": {"cell_angstrom": [10.5, 10.5, 31.0], "elements": "O O O O O O Si O O O O Si O Si O O O O O O Si Si O O O Si O O Si Si O O Si O O O Si Si O O O Si O Si O Si O O O O O Si Si Si O O Si Si O Si O Si O Si O O O Si O O O Si O Hf Hf O O Hf O Hf Hf O O Hf O O Hf O O O O O Hf Hf Hf O O O O O O Hf O Hf O O O Hf O Hf O Hf Hf Hf O O Hf O O O O O O Hf O O O O O O O O Hf O O O Hf Hf O O Hf Hf O O O O P O O O Tc O Tc O O O Tc P P O O O O O O O O O O P Tc O O O O O", "tags": "01110010100100101010101110010100001011001011010001100111001001001101110112221122112222222111111122212222122211122111112121111222112112212122211111111111111111111111111111111111", "positions_angstrom": [[5.513, 0.102, 5.343], [9.752, 0.656, 9.687], [0.059, 6.389, 11.948], [6.272, 7.056, 10.067], [1.048, 9.253, 6.106], [4.401, 6.578, 8.231], [4.319, 3.546, 9.441], [0.268, 1.223, 5.302], [5.765, 1.025, 12.309], [9.171, 1.807, 7.288], [7.974, 6.078, 5.174], [4.515, 2.03, 12.009], [6.774, 4.021, 6.152], [9.333, 6.546, 7.915], [8.211, 0.183, 11.806], [2.059, 8.61, 8.42], [9.766, 8.79, 10.954], [5.366, 3.629, 8.234], [9.377, 6.63, 9.536], [2.837, 3.448, 8.793], [5.138, 7.682, 9.132], [8.251, 4.642, 5.952], [4.425, 4.843, 10.416], [8.049, 6.939, 11.886], [4.579, 3.554, 12.665], [6.03, 10.327, 8.357], [4.247, 4.987, 6.189], [6.408, 0.082, 9.902], [10.263, 1.562, 8.44], [2.543, 8.763, 9.939], [8.074, 7.434, 7.361], [4.642, 2.486, 5.934], [9.298, 1.867, 5.668], [9.106, 3.44, 5.23], [0.396, 0.456, 12.075], [2.879, 0.58, 5.842], [6.638, 10.395, 11.51], [1.572, 6.117, 11.387], [4.71, 0.629, 7.816], [7.489, 8.835, 5.247], [2.731, 6.971, 20.323], [4.408, 0.924, 6.226], [1.911, 7.577, 10.809], [1.858, 0.937, 11.5], [7.22, 0.104, 7.303], [4.336, 5.067, 12.023], [5.75, 8.758, 8.12], [9.016, 5.047, 7.341], [2.831, 7.26, 6.286], [1.635, 2.409, 10.881], [2.238, 10.254, 10.46], [1.318, 0.357, 6.222], [1.547, 7.996, 7.013], [1.491, 3.496, 9.697], [2.807, 5.611, 12.346], [1.362, 4.994, 10.248], [7.268, 7.373, 5.927], [4.265, 6.544, 6.609], [6.262, 8.872, 11.997], [5.257, 3.793, 6.621], [1.049, 0.831, 7.759], [6.476, 7.276, 11.661], [5.643, 7.14, 5.967], [7.098, 10.354, 5.691], [4.547, 2.257, 10.398], [4.128, 8.517, 10.075], [0.276, 7.023, 7.295], [9.659, 10.402, 11.134], [5.444, 6.225, 12.401], [0.187, 3.06, 8.884], [8.124, 0.929, 5.03], [9.433, 7.198, 11.068], [0.982, 3.427, 21.983], [-0.806, 0.648, 25.22], [-0.805, 5.903, 25.218], [4.447, 1.801, 25.641], [0.625, 5.942, 21.53], [4.249, 2.239, 20.148], [7.949, 7.053, 25.642], [7.946, 8.488, 24.114], [2.46, 4.078, 17.719], [0.125, 8.509, 14.265], [0.94, 7.05, 25.644], [6.194, 5.904, 25.223], [6.194, -0.601, 23.633], [2.694, -0.601, 23.631], [0.945, 3.237, 24.121], [4.445, 7.052, 25.65], [7.945, 4.61, 25.591], [4.538, 3.995, 18.213], [3.595, -0.198, 16.848], [4.477, 9.006, 21.977], [2.041, -0.168, 18.279], [1.109, 2.393, 20.2], [7.728, 2.094, 20.409], [8.202, 2.118, 18.5], [6.198, 2.125, 23.826], [2.695, 4.65, 23.636], [-0.802, 4.642, 23.638], [9.233, 8.096, 19.85], [-0.804, 2.116, 23.829], [2.694, 5.901, 25.222], [4.442, -0.639, 25.588], [0.944, 8.486, 24.113], [3.618, 7.332, 18.009], [-0.805, 7.366, 23.82], [0.948, 4.608, 25.592], [4.446, 3.241, 24.117], [1.024, 8.856, 21.983], [2.698, -0.65, 21.41], [5.866, 1.014, 20.839], [4.444, 8.489, 24.119], [7.949, 3.239, 24.12], [5.964, 4.945, 21.602], [0.616, 3.359, 18.392], [-0.887, 3.104, 20.31], [6.277, -0.822, 21.528], [8.453, 0.429, 21.099], [0.943, 1.798, 25.649], [7.032, 4.336, 17.604], [2.695, 2.124, 23.832], [7.758, 6.058, 21.374], [2.826, 1.344, 21.253], [2.514, 5.23, 21.582], [5.255, 1.447, 18.368], [7.944, -0.642, 25.586], [2.696, 7.372, 23.833], [-0.806, -0.608, 23.635], [0.738, 0.292, 20.016], [7.981, 8.673, 22.091], [6.194, 4.651, 23.638], [6.333, -0.93, 17.398], [-0.962, 4.821, 21.484], [7.945, 1.8, 25.646], [4.443, 4.61, 25.591], [8.615, 1.938, 14.386], [6.195, 0.655, 25.216], [-0.787, -1.058, 21.365], [6.194, 7.372, 23.832], [0.944, -0.644, 25.585], [2.694, 0.651, 25.217], [9.143, 3.793, 18.13], [2.701, 3.876, 20.04], [7.554, 4.368, 13.744], [4.388, 5.964, 21.921], [-0.89, 4.4, 16.245], [3.728, 6.925, 16.415], [0.954, -0.742, 16.521], [3.401, -0.682, 19.565], [7.789, 3.458, 21.998], [7.828, 7.056, 19.534], [1.499, 3.75, 15.925], [5.278, 0.322, 17.032], [5.01, 7.365, 15.886], [7.645, 7.077, 17.898], [6.584, 8.233, 20.035], [8.832, 3.328, 13.458], [0.374, 4.636, 15.384], [2.313, 7.119, 18.885], [5.968, 5.78, 19.41], [1.645, 5.825, 18.381], [4.59, 3.342, 21.904], [1.405, 8.313, 18.638], [-0.664, 7.655, 16.692], [6.158, 3.493, 19.884], [0.741, 6.075, 15.251], [3.153, 1.217, 12.463], [3.372, 5.446, 16.413], [8.93, 5.41, 19.386], [5.939, 4.46, 18.604], [0.655, 8.153, 15.798], [5.785, 1.098, 15.638], [2.607, 1.85, 18.618], [2.527, 7.762, 15.8], [8.88, 2.945, 11.817], [0.003, 4.092, 13.947]]}, "run_times": ["melt and quench of 2 cells with the learned potential PET-MAD, 64 runs (176 atoms): 3,109 to 8,227 s each on 4 vCPUs (AMD EPYC, Intel Xeon).", "r²SCAN relaxation, 126 runs (176 atoms): 161 to 2,006 s each on 16 vCPUs (AMD EPYC, Intel Xeon).", "HSE06 single point, 3 runs (176 atoms): 823 to 1,023 s each on 16 vCPUs (AMD EPYC)."]}